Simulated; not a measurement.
{"material": "amorphous Y₀.₇Ta₀.₃O₁.₈ on GaN", "family": "amorphous insulators on GaN and silicon carbide", "design": {"channel": "GaN", "host": "Y", "guest": "Ta", "share": 0.3, "nitrogen": 0}, "what": "one cell of amorphous Y₀.₇Ta₀.₃O₁.₈", "formula": "Ta11Y25O65", "method": "Quenched from the melt with the learned potential PET-MAD, which also gave the vibrations, and relaxed with its cell in r²SCAN (our DFT code). The gap with vibrations is from one snapshot, so its difference from the gap at rest is noisy. A gap is at Γ. It passes over one filled level for every 20 anions, and up to as many empty ones that are spread over fewer than ten atoms. The optical permittivity is from r²SCAN in VASP.", "check_against_measurements": {"summary": "Barriers for holes were compared with 18 photoemission values from three groups, mostly of simple oxides on GaN. A change of insulator within one group's values was 0.63 eV off, against 1.03 eV for predicting no change, but among the metal oxides alone it was hardly better than predicting no change. Barriers for electrons failed the same check (1.6 eV off, no better than no change), and oxynitrides, the interface's own dipole and the other properties are unchecked.", "properties": {"barrier for holes": {"bar": "missed, with an error in a change of 0.63 eV, where 0.5 was allowed and predicting no change gives 1.03", "least_change_taken_as_resolved": "0.65 eV"}}, "failed": {"barrier for electrons": "an error in a change of 1.63 eV, against a bar of 0.50 and 1.60 for predicting no change"}}, "known_limit": "Against 12 measured cases on GaN and SiC, ten of this method's conduction edges were within about 0.8 eV, as often high as low. MgO's was about 3 eV too low, and that of an oxide of Al and Ti 1.5 eV too high. So a change in the barrier for electrons between insulators was no better than predicting none.", "caveats": ["By our own rule, a cell is partly crystallised if its cations' strongest Bragg peak is over half a perfect crystal's. Glassy ones have 0.15 to 0.4 of it, and some lie between.", "The hybrid's gaps of these glasses can miss those of real films by about 2 eV either way. Silica's is 9.9 eV against a measured 8.9 (Afanas'ev and Stesmans, 2000), and MgO's barriers on GaN are 2.3 eV for holes and 0.1 for electrons, against a measured 1.2 and 2.8 (Supardan and colleagues, 2019)."], "quench_ps": 14.4, "partly_crystallised": false, "density_g_cm3": 6.029, "optical_permittivity_zz": 3.842, "gap_ev": {"r2scan": 4.355, "hse06": 5.417, "dielectric_dependent_pbe0": 6.272, "dielectric_dependent_pbe0_with_vibrations": 5.834}, "cations": {"Ta": {"anions_around": 5.455, "median_bond_angstrom": 1.956}, "Y": {"anions_around": 6.92, "median_bond_angstrom": 2.313}}, "largest_force_left_ev_angstrom": 0.055, "structure_from_learned_potential": {"lattice_angstrom": [[11.312, 0.0, 0.0], [0.0, 11.312, 0.0], [0.0, 0.0, 11.312]], "sites_fractional": [["Ta", 0.7121, 0.1564, 0.7557], ["Y", 0.9734, 0.2627, 0.8387], ["Y", 0.1837, 0.3774, 0.3377], ["O", 0.4961, 0.3619, 0.9084], ["Y", 0.1201, 0.1546, 0.5357], ["O", 0.0947, 0.1627, 0.732], ["O", 0.3427, 0.5629, 0.9238], ["Y", 0.4533, 0.4508, 0.2517], ["O", 0.2935, 0.2085, 0.4595], ["O", 0.5118, 0.1807, 0.1017], ["O", 0.6051, 0.0537, 0.6652], ["Ta", 0.3284, 0.8779, 0.5641], ["O", 0.7457, 0.3068, 0.8336], ["O", 0.0767, 0.145, 0.25], ["O", 0.2574, 0.7758, 0.4553], ["Y", 0.5606, 0.7538, 0.1946], ["O", 0.8415, 0.3442, 0.3522], ["Y", 0.8862, 0.2085, 0.2163], ["Ta", 0.0827, 0.97, 0.2804], ["Ta", 0.7849, 0.7804, 0.6836], ["O", 0.7455, 0.6546, 0.1418], ["Y", 0.4269, 0.152, 0.6001], ["O", 0.6736, 0.8293, 0.5716], ["O", 0.0353, 0.4431, 0.8795], ["O", 0.0379, 0.61, 0.6222], ["O", 0.4803, 0.9592, 0.9993], ["O", 0.1031, 0.6543, 0.0988], ["Y", 0.0645, 0.7825, 0.5245], ["Ta", 0.6019, 0.0315, 0.0946], ["O", 0.8523, 0.0922, 0.8055], ["Y", 0.3933, 0.1988, 0.9422], ["Y", 0.2029, 0.6757, 0.271], ["Ta", 0.506, 0.5304, 0.9492], ["O", 0.6949, 0.4408, 0.4906], ["O", 0.633, 0.5561, 0.8441], ["O", 0.2626, 0.0269, 0.6057], ["Ta", 0.1557, 0.2139, 0.098], ["Ta", 0.9792, 0.5591, 0.768], ["O", 0.3699, 0.7607, 0.2015], ["Y", 0.3937, 0.1264, 0.3125], ["O", 0.6141, 0.1158, 0.8924], ["O", 0.6084, 0.3341, 0.2934], ["Y", 0.6426, 0.9815, 0.4382], ["O", 0.2461, 0.8325, 0.9271], ["O", 0.8104, 0.3582, 0.1103], ["O", 0.8394, 0.6124, 0.3643], ["O", 0.4752, 0.3393, 0.6477], ["Y", 0.2791, 0.6931, 0.7856], ["Y", 0.6617, 0.2962, 0.0156], ["O", 0.3597, 0.4506, 0.425], ["O", 0.9256, 0.9791, 0.2043], ["O", 0.244, 0.0832, 0.0149], ["O", 0.3824, 0.0811, 0.7907], ["O", 0.2936, 0.2522, 0.2057], ["Y", 0.9448, 0.4799, 0.4786], ["O", 0.0335, 0.9267, 0.896], ["O", 0.084, 0.3585, 0.1541], ["Y", 0.6939, 0.4458, 0.685], ["Y", 0.7334, 0.7122, 0.9634], ["O", 0.0008, 0.1684, 0.0166], ["O", 0.1008, 0.6597, 0.8623], ["O", 0.1865, 0.8313, 0.6734], ["O", 0.1257, 0.8786, 0.1263], ["O", 0.693, 0.82, 0.3352], ["O", 0.1003, 0.5487, 0.3804], ["O", 0.0575, 0.3212, 0.4726], ["O", 0.5391, 0.9858, 0.2418], ["Y", 0.1751, 0.4904, 0.0232], ["O", 0.2265, 0.3054, 0.9714], ["Ta", 0.0786, 0.7846, 0.9872], ["Ta", 0.6933, 0.2758, 0.4285], ["O", 0.0402, 0.7996, 0.326], ["Y", 0.7436, 0.4851, 0.2364], ["O", 0.7066, 0.8493, 0.8192], ["Y", 0.8836, 0.9929, 0.0014], ["O", 0.5649, 0.5947, 0.3066], ["O", 0.7011, 0.893, 0.0702], ["O", 0.8999, 0.4284, 0.6927], ["Y", 0.3158, 0.9099, 0.0971], ["O", 0.913, 0.7936, 0.0331], ["O", 0.7482, 0.124, 0.0898], ["Y", 0.5266, 0.9405, 0.8084], ["O", 0.5498, 0.1702, 0.4452], ["O", 0.863, 0.6655, 0.821], ["O", 0.5394, 0.6921, 0.0055], ["O", 0.0658, 0.9884, 0.4472], ["O", 0.7809, 0.6247, 0.6191], ["O", 0.5722, 0.468, 0.093], ["O", 0.7675, 0.1292, 0.3747], ["Ta", 0.4082, 0.4756, 0.5815], ["O", 0.2878, 0.5361, 0.6705], ["O", 0.4176, 0.8169, 0.6946], ["Y", 0.6681, 0.6548, 0.46], ["O", 0.7246, 0.2475, 0.609], ["O", 0.2552, 0.9936, 0.2719], ["O", 0.279, 0.5075, 0.1953], ["Y", 0.1881, 0.0024, 0.8019], ["O", 0.5302, 0.5817, 0.5939], ["O", 0.9173, 0.8532, 0.6309], ["Y", 0.8607, 0.7755, 0.2388], ["O", 0.4463, 0.963, 0.4791]]}, "structure_after_r2scan": {"lattice_angstrom": [[11.369, 0.035, 0.03], [0.035, 11.303, 0.065], [0.03, 0.065, 11.258]], "sites_fractional": [["Ta", 0.7104, 0.1538, 0.7578], ["Y", 0.9681, 0.2642, 0.8374], ["Y", 0.1864, 0.3736, 0.3367], ["O", 0.5, 0.3652, 0.9084], ["Y", 0.1181, 0.1533, 0.5369], ["O", 0.0918, 0.164, 0.733], ["O", 0.3462, 0.5662, 0.9228], ["Y", 0.4555, 0.4518, 0.2527], ["O", 0.2918, 0.2089, 0.4582], ["O", 0.5118, 0.1829, 0.1025], ["O", 0.6048, 0.0521, 0.6665], ["Ta", 0.3253, 0.8789, 0.5647], ["O", 0.747, 0.3039, 0.8347], ["O", 0.076, 0.1442, 0.248], ["O", 0.2584, 0.7747, 0.4568], ["Y", 0.5618, 0.7559, 0.1941], ["O", 0.8415, 0.3438, 0.3535], ["Y", 0.8864, 0.2087, 0.2164], ["Ta", 0.083, 0.9696, 0.2793], ["Ta", 0.7819, 0.7779, 0.6813], ["O", 0.7455, 0.6572, 0.1435], ["Y", 0.4255, 0.1512, 0.6003], ["O", 0.6681, 0.8265, 0.5717], ["O", 0.0377, 0.4408, 0.8791], ["O", 0.0391, 0.6094, 0.6217], ["O", 0.4803, 0.9599, 0.0019], ["O", 0.1073, 0.6565, 0.1019], ["Y", 0.0634, 0.7843, 0.525], ["Ta", 0.6025, 0.0334, 0.0945], ["O", 0.85, 0.0889, 0.8072], ["Y", 0.3962, 0.2008, 0.94], ["Y", 0.2063, 0.6728, 0.2735], ["Ta", 0.5089, 0.5338, 0.948], ["O", 0.6916, 0.4404, 0.49], ["O", 0.6367, 0.5583, 0.843], ["O", 0.2614, 0.029, 0.6084], ["Ta", 0.1566, 0.2148, 0.0951], ["Ta", 0.9805, 0.5578, 0.7683], ["O", 0.3712, 0.7614, 0.2011], ["Y", 0.3933, 0.1231, 0.3136], ["O", 0.6111, 0.1165, 0.8944], ["O", 0.611, 0.3356, 0.2918], ["Y", 0.6415, 0.981, 0.4384], ["O", 0.2455, 0.8314, 0.9265], ["O", 0.8115, 0.3598, 0.1095], ["O", 0.8395, 0.6114, 0.3651], ["O", 0.4684, 0.3362, 0.6507], ["Y", 0.2769, 0.6932, 0.7842], ["Y", 0.6617, 0.2982, 0.0177], ["O", 0.3593, 0.4515, 0.4251], ["O", 0.9253, 0.9791, 0.2058], ["O", 0.2434, 0.084, 0.0077], ["O", 0.3843, 0.0812, 0.7903], ["O", 0.291, 0.2458, 0.2048], ["Y", 0.9476, 0.4785, 0.4774], ["O", 0.034, 0.9271, 0.8957], ["O", 0.0863, 0.3595, 0.1511], ["Y", 0.694, 0.4445, 0.6856], ["Y", 0.7362, 0.7131, 0.9634], ["O", 0.0012, 0.1701, 0.0162], ["O", 0.1004, 0.6582, 0.8644], ["O", 0.1839, 0.8333, 0.6725], ["O", 0.1238, 0.8828, 0.1238], ["O", 0.6932, 0.8192, 0.3358], ["O", 0.1017, 0.5449, 0.3788], ["O", 0.0574, 0.319, 0.4706], ["O", 0.5426, 0.9867, 0.244], ["Y", 0.1772, 0.4922, 0.0222], ["O", 0.2324, 0.3085, 0.972], ["Ta", 0.0793, 0.7848, 0.9876], ["Ta", 0.6932, 0.2754, 0.429], ["O", 0.043, 0.7986, 0.3263], ["Y", 0.7447, 0.4861, 0.2367], ["O", 0.705, 0.8477, 0.8173], ["Y", 0.8853, 0.9934, 0.0034], ["O", 0.5661, 0.5947, 0.3056], ["O", 0.7023, 0.8952, 0.0676], ["O", 0.9004, 0.4281, 0.6947], ["Y", 0.314, 0.91, 0.0953], ["O", 0.9142, 0.7928, 0.034], ["O", 0.748, 0.1255, 0.0906], ["Y", 0.5258, 0.9382, 0.8096], ["O", 0.5494, 0.1718, 0.4449], ["O", 0.8647, 0.6652, 0.8196], ["O", 0.5424, 0.6947, 0.0042], ["O", 0.0671, 0.9868, 0.4476], ["O", 0.7779, 0.6219, 0.6194], ["O", 0.5742, 0.4706, 0.0929], ["O", 0.7674, 0.128, 0.3765], ["Ta", 0.4058, 0.4744, 0.583], ["O", 0.2857, 0.5361, 0.6712], ["O", 0.4146, 0.8182, 0.6953], ["Y", 0.6664, 0.653, 0.4603], ["O", 0.7223, 0.2472, 0.6098], ["O", 0.2544, 0.9924, 0.2703], ["O", 0.2819, 0.505, 0.1938], ["Y", 0.1887, 0.0065, 0.8056], ["O", 0.5282, 0.5782, 0.5962], ["O", 0.9105, 0.8529, 0.6231], ["Y", 0.8612, 0.7747, 0.2412], ["O", 0.4429, 0.9667, 0.4789]]}, "run_times": ["r²SCAN and HSE06 on the channel's crystal in our DFT code (4 atoms): 11 s on 16 vCPUs (Intel Xeon).", "melt, quench and vibrations of the glass with PET-MAD, 6 runs (101 atoms): 1,270 to 1,423 s each on 4 vCPUs (AMD EPYC).", "r²SCAN relaxation of the glass in our DFT code, 6 runs (101 atoms): 115 to 1,038 s each on 16 vCPUs (AMD EPYC, Intel Xeon).", "levels of the glass in our DFT code, once with HSE06 and twice with dielectric-dependent PBE0, 6 runs (101 atoms): 307 to 433 s each on 16 vCPUs (Intel Xeon).", "melt and quench of the insulator on the channel with PET-MAD, 10 runs (278 atoms): 794 to 2,081 s each on 16 vCPUs (AMD EPYC, Intel Xeon).", "r²SCAN relaxation of the stack in our DFT code, 10 runs (368 atoms): 452 to 675 s each on 16 vCPUs (AMD EPYC, Intel Xeon)."]}